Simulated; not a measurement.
{"formula": "Sr5(BO3)3F", "space_group": "Pnma", "property": "Bader charges", "method": {"name": "r²SCAN, with Bader's analysis of the density", "program": "our DFT code", "known_error": "In our tests on over 100 crystals, our DFT code's and VASP's mean charges of an element differed by 0.01 e in the median, and by about 0.3 e at most, in perchlorates, where our DFT code's match a calculation with all the electrons."}, "notes": ["A Bader charge is not an oxidation state: in a salt it's usually smaller, and in an alloy it also counts how the atoms share the space.", "Our own script averages the atoms' charges, and gives any maximum of the density on a bond between two like atoms of a non-metal or metalloid to those atoms.", "The remaining notes are on the crystal's structure and ground state.", "The gap in r²SCAN is typically 20 to 30% too narrow, by our tests."], "structure": {"cell": {"a": 7.23, "b": 14.07, "c": 9.818}, "sites": [["Sr", "4c", 0.2111, 0.25, 0.0195], ["Sr", "8d", 0.0288, 0.6126, 0.2532], ["Sr", "8d", 0.2483, 0.6199, 0.8741], ["B", "4c", 0.2179, 0.25, 0.6107], ["B", "8d", 0.1994, 0.0387, 0.0615], ["O", "4c", 0.0563, 0.25, 0.5373], ["O", "4c", 0.2153, 0.25, 0.7518], ["O", "4c", 0.3853, 0.25, 0.5447], ["O", "8d", 0.092, 0.0899, 0.1518], ["O", "8d", 0.219, 0.0449, 0.6041], ["O", "8d", 0.2231, 0.0694, 0.9286], ["F", "4c", 0.3656, 0.25, 0.2358]], "relaxed_in": "r²SCAN", "starting_structure": "a measured one from the Crystallography Open Database"}, "values": {"mean_charges_e": {"Sr": 1.65, "B": 2.38, "O": -1.61, "F": -0.86}, "mean_basin_volumes_Å3": {"Sr": 16.8, "B": 1.7, "O": 16.1, "F": 16.1}}, "ground_state": {"method": "r²SCAN", "program": "our DFT code", "energy_above_hull_meV_per_atom": 3, "magnetic_order": "none"}, "run_times": {"this_property": ["Our DFT code, r²SCAN single point with Bader charges (72 atoms, 54 k-points): 70 s on 16 vCPUs (AMD EPYC)."]}}